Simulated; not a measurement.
{"formula": "Fe2Sn(PO4)3", "space_group": "R-3c", "property": "electric field gradients and quadrupole couplings", "method": {"name": "r²SCAN+U (U = 2.5 eV on Fe)", "program": "dft", "known_error": "In our tests on 74 crystals, none a known magnet or with a U, 83 quadrupole couplings lay typically 10% from the measured ones, but small ones can be far off, and in four salts with nearly degenerate d orbitals Fe's Mössbauer splittings were mostly 1.6 to 3 times too large."}, "notes": ["The gradients are for atoms at rest. Vzz is the tensor's principal value of largest size. A coupling is the size of eQVzz/h, for the isotope's tabulated quadrupole moment Q (Stone, IAEA, INDC(NDS)-0833, 2021). A site's number counts its element's sites in the structure's order.", "Spin–orbit coupling is left out, which can move the gradients at and beside Sn. In our tests it moved some heavy elements' by next to nothing, and Bi's in Bi₂Se₃ by over half.", "The gradients are those of the magnetic state, whose order, uneven filling of the orbitals or slight distortion can give a site a gradient or an asymmetry that the structure's symmetry forbids. Where it makes a site's atoms differ, the largest is given. An NQR line leaves out the hyperfine field of that order, which would split it.", "The remaining notes are on the crystal's structure and ground state.", "In our tests on oxides, the gap in r²SCAN with a U missed measured ones by 0.5 eV on average, and was about as often too wide as too narrow.", "r²SCAN+U can choose the wrong magnetic order, or give one to a crystal that really has none."], "caution": "Some of these results are doubtful; see the notes after them.", "structure": {"cell": {"a": 8.605, "c": 21.36}, "sites": [["Fe", "12c", 0, 0, 0.1486], ["Sn", "6b", 0, 0, 0], ["P", "18e", 0.2931, 0, 0.25], ["O", "36f", 0.0001, 0.1976, 0.1905], ["O", "36f", 0.017, 0.1822, 0.9204]], "relaxed_in": "r²SCAN+U (U = 2.5 eV on Fe)", "starting_structure": "a calculated one from the Alexandria database"}, "values": {"sites": {"Fe": {"Vzz_1e21_V_per_m2": 1.27, "asymmetry": 0.0}, "Sn": {"Vzz_1e21_V_per_m2": -8.57, "asymmetry": 0.0}, "P": {"Vzz_1e21_V_per_m2": 1.58, "asymmetry": 0.7}, "O1": {"Vzz_1e21_V_per_m2": 10.1, "asymmetry": 0.15, "Vzz_axis": "towards a neighbouring P", "isotope": "17O", "quadrupole_coupling_size_MHz": 6.26, "highest_NQR_line_MHz": 1.87}, "O2": {"Vzz_1e21_V_per_m2": 9.61, "asymmetry": 0.95, "Vzz_axis": "towards a neighbouring P", "isotope": "17O", "quadrupole_coupling_size_MHz": 5.95, "highest_NQR_line_MHz": 1.59}}}, "ground_state": {"method": "r²SCAN+U", "program": "dft", "energy_above_hull_meV_per_atom": 101, "magnetic_order": "antiferromagnetic"}, "notes_on_the_results": {"notes": ["By Löwdin's projections, O1's p orbital along the axis of Vzz holds 1.57 electrons, and the two across it 1.80 each on average; O2's p orbital along the axis of Vzz holds 1.54 electrons, and the two across it 1.79 each on average. These counts move charge from anions to cations, so they compare only between sites with like neighbours, and to about 0.03 electron. In our tests such counts followed large changes of a gradient, but not always those of about 10%.", "Where the asymmetry is near 1, Vzz's sign and axis say little.", "The remaining notes are on the crystal's structure and ground state.", "The electrons with a U may settle in several states, and this is the lowest that a search found in this cell."]}, "run_times": {"this_property": ["r²SCAN+U single point with electric field gradients (36 atoms, 108 k-points, spin-polarised): 38 s on 16 vCPUs (AMD EPYC).", "r²SCAN+U single point (36 atoms, 108 k-points, spin-polarised): 43 s on 16 vCPUs (AMD EPYC).", "Together these used 22 vCPU-minutes."]}}